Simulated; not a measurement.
{"property": "formation energy and charge levels of a defect in a 2D semiconductor or insulator", "host": "monolayer WTe₂ (2H)", "formula": "WTe2", "defect": "F on a site of Te", "symbol": "F_Te", "series": ["Atoms on a site of Te, in monolayer WTe₂, with what is put in changing", "Monolayers with F on the site of an anion, with the host changing"], "method": "Plane-wave PAW DFT in our DFT code, on a free-standing monolayer that repeats only in its plane, with no symmetry and no vibrations. r²SCAN+rVV10 made 89 rough relaxations in a cell of 36 sites at one k-point, from different sites, remade bonds, random moves and net spins, and from the lowest neutral shapes among 120 relaxations in the learned potential PET-MAD and in another. r²SCAN+rVV10 relaxed the lowest few at each charge in the main cell of 108 sites at Γ, and HSE06, which has no dispersion here, relaxed the lowest few of those, and each charge's shape at the next. r²SCAN+rVV10 also tried HSE06's lowest. rev-vdW-DF2 relaxed only r²SCAN+rVV10's lowest, or failing that HSE06's. Each of these three functionals has its own lattice, which is held. Forces were brought under 0.025 eV/Å. The charges from −2 to +2 were tried. The screened hybrid is a single point on HSE06's structure. It is r²SCAN with a share of exact exchange that follows the sheet's calculated screening, from 5% at short range to 100% at long range. Spin–orbit coupling is only in the values that name it, which are single points with any moment along the normal. Each listed charge's lowest state in the main cell was tested by our DFT code's search for lower electronic states. A charged cell is corrected to a lone defect by our own form of the dielectric-slab correction (after Komsa and others, Phys. Rev. X 4, 031044), with r²SCAN+rVV10's static polarisabilities and the far atoms' potentials.", "lab_check_and_known_error": "This kind missed its lab check for levels, sites and ionisation energies, and passed it for the type of doping. The levels were measured by tunnelling in Mo and W dichalcogenides on substrates, while these sheets are free, and are themselves uncertain by 0.1 to 0.35 eV. With spin–orbit shifts added, HSE06's one-electron levels missed 21 measured depths by 0.30 eV on average (14% of the gap, against a mark of 10%), mostly by being shallower, and ordered 87% of clearly different pairs rightly. Its charge transition levels missed 12 by 0.29 eV (15%), the screened hybrid's by 0.27 (14%), and both ordered only 55% rightly. HSE06 had the measured type of doping in 24 of 26 cases, and the site, shape or spin in 10 of 14, some of them measured on thicker crystals, and two hosts' ionisation energies missed by 3% on average. Before doubtful measurements were set aside those were 25 of 29, 10 of 15 and, for three hosts, 6%. No formation energy was checked against a measurement. In r²SCAN+rVV10, and mostly in Mo and W dichalcogenides, a cell about twice as large moved formation energies and levels by 0.02 eV on average (under 1% of the mean energy or gap), though a shallow carrier's can move by 0.2. In that functional VASP repeated 49 formation energies to 0.02 eV on average (0.7% of their mean size), and 99 levels to under 0.01 eV (0.3% of the gap). In 59 cases from across this kind, a search with three times the starts found an HSE06 state that was over 0.1 eV lower (4% of a typical gap) at 10 of 195 charges, by up to 0.85 eV, though at none in a Mo or W dichalcogenide.", "definitions": "A defect counts as named while its guests stay near their sites and no other atom leaves its own by most of a bond. Other defects of the same atoms, such as swaps, weren't searched in full. Charge transition levels are thermodynamic, between the lowest shapes and spins found at each charge, and include the weakly screened energy of charging a sheet in vacuum. Of the band gaps, only the screened hybrid's and G₀W₀'s have that energy too, so a level just beyond another method's edge (a negative depth) can be inside a free sheet's gap. The screened hybrid's depths can be a few tenths of an eV too large, as its gap is mostly wider than G₀W₀'s and lacks spin–orbit coupling. A substrate or a dielectric would narrow the gap, and make donors and acceptors shallower. A carrier spreads over the cell if its mean weight on the outer half of the atoms is over 60% of that on all. A charge that is only such a carrier isn't counted, and a method that doesn't hold a charge has no value for its levels. A defect that is positive at mid-gap acts as a donor, and one that is negative as an acceptor, while a neutral one may still be a deep trap. There two charges are given where a level lies within 0.1 eV, and a neutral defect's spread carrier counts as given up. The screening length is 2π times the in-plane polarisability. One-electron levels are Kohn–Sham eigenvalues above that method's valence band, aligned by the far atoms with no charge correction. They're among the ten bands on either side of the last filled one, less those that spread over the cell. Without spin or spin–orbit coupling each holds two electrons. HSE06's solid reservoirs have r²SCAN+rVV10's cells, which are scaled to its own minimum unless they hold layers, chains or molecules. In a limit that is rich in one of the host's elements, the monolayer sets the other's, and no further compound is considered. A method in which the monolayer is unstable against its elements has no such limits. Heights count from the bent sheet, and nearest atoms are in Å from the defect's middle, with z along the normal. Moments are Hirshfeld's. A small v is a vacancy.", "notes": ["This semiconducting 2H form of WTe₂ is metastable. In r²SCAN+rVV10 the 1T′ monolayer is 0.12 eV lower for each formula unit.", "F_Te(-1) is counted, in r²SCAN+rVV10 and the runs that start from it, with another shape. There: One F lies 0.25 Å inwards from a site of Te, with 3 W at 2.31 Å. Of the host's atoms, these have drawn together: W–W from 3.54 to 2.86 Å and W–W from 3.54 to 2.87 Å (×2).", "At the charge +2, r²SCAN+rVV10 didn't hold a further hole at the defect.", "In HSE06 the charge -1 is stable over less than 0.15 eV, which is within the method's error."], "host_values": {"lattice_constants_Å": {"HSE06": [3.52], "r²SCAN+rVV10": [3.538], "rev-vdW-DF2": [3.541]}, "bonds_in_HSE06_Å": {"W–Te": [2.71]}, "band_gap_eV": {"HSE06": 1.53, "screened hybrid": 1.9, "r²SCAN+rVV10": 1.18, "rev-vdW-DF2": 1.1, "r²SCAN+rVV10 with spin–orbit coupling": 0.86, "G₀W₀ from r²SCAN, on HSE06's structure": 1.71}, "valence_band_from_the_vacuum_eV": {"HSE06": -5.0, "screened hybrid": -5.2, "r²SCAN+rVV10": -4.88, "rev-vdW-DF2": -4.9, "r²SCAN+rVV10 with spin–orbit coupling": -4.59}, "static_screening_length_in_r²SCAN+rVV10_Å": 61.4, "carriers_trapped_by_the_perfect_sheet": {"about": "In the same cells and methods, the sheet with no defect was searched for a pair of holes or of electrons that traps itself, from joined atoms and broken bonds, and in HSE06 for a single carrier, from a few distortions. A positive depth means that they are lower trapped than in the band, and a negative one that the state is metastable. No barrier to trapping was calculated, and none of this was checked against a measurement.", "states": [{"carriers": "an electron", "structure_in_HSE06": "No bond is made or broken. The largest moment is 0.49 μB, on W.", "transition": "(0/-1)", "below_the_conduction_band_eV": {"HSE06": -0.28, "screened hybrid": -0.08}}]}, "formation_energy_eV_per_formula_unit": {"HSE06": -0.39, "r²SCAN+rVV10": 0.01, "rev-vdW-DF2": 0.06}}, "formation_energy_when_neutral_eV": {"from F₂ gas and solid Te (P3_121)": {"HSE06": -0.62, "r²SCAN+rVV10": -1.04, "rev-vdW-DF2": -0.88}, "on the two limits": "They are lower bounds, since a guest's own compounds with the host's elements may form first, which can raise them by several eV.", "W-rich, with F from F₂ gas": {"HSE06": -0.82}, "Te-rich, with F from F₂ gas": {"HSE06": -0.62}}, "charge_with_the_Fermi_level_at_mid_gap": {"HSE06": "0", "screened hybrid": "+1 or 0", "r²SCAN+rVV10": "+1 or 0", "rev-vdW-DF2": "+1 or 0"}, "charges_stable_within_the_gap": {"HSE06": [1, 0, -1], "screened hybrid": [1, 0, -1]}, "charge_transition_levels": [{"transition": "(+1/0)", "from_the_vacuum_eV": {"HSE06": -4.4, "screened hybrid": -4.34, "r²SCAN+rVV10": -4.38, "rev-vdW-DF2": -4.37, "r²SCAN+rVV10 with spin–orbit coupling": -4.37}, "above_the_valence_band_eV": {"HSE06": 0.6, "screened hybrid": 0.86, "r²SCAN+rVV10": 0.5, "rev-vdW-DF2": 0.53, "r²SCAN+rVV10 with spin–orbit coupling": 0.22}, "below_the_conduction_band_eV": {"HSE06": 0.93, "screened hybrid": 1.04, "r²SCAN+rVV10": 0.68, "rev-vdW-DF2": 0.57, "r²SCAN+rVV10 with spin–orbit coupling": 0.63}}, {"transition": "(0/-1)", "caution": "Some of these results are doubtful; see the notes after them.", "from_the_vacuum_eV": {"HSE06": -3.62, "screened hybrid": -3.69, "r²SCAN+rVV10": -3.79, "rev-vdW-DF2": -4.02, "r²SCAN+rVV10 with spin–orbit coupling": -3.8}, "above_the_valence_band_eV": {"HSE06": 1.38, "screened hybrid": 1.51, "r²SCAN+rVV10": 1.08, "rev-vdW-DF2": 0.87, "r²SCAN+rVV10 with spin–orbit coupling": 0.79}, "below_the_conduction_band_eV": {"HSE06": 0.15, "screened hybrid": 0.39, "r²SCAN+rVV10": 0.09, "rev-vdW-DF2": 0.22, "r²SCAN+rVV10 with spin–orbit coupling": 0.07}, "notes_on_the_results": {"caution": ["At the charge -1, r²SCAN+rVV10 has another shape or spin than HSE06, and rev-vdW-DF2 starts from that."]}}, {"transition": "(-1/-2)", "from_the_vacuum_eV": {"HSE06": -3.13, "screened hybrid": -3.1, "r²SCAN+rVV10": -3.13, "rev-vdW-DF2": -3.14, "r²SCAN+rVV10 with spin–orbit coupling": -3.12}, "above_the_valence_band_eV": {"HSE06": 1.86, "screened hybrid": 2.1, "r²SCAN+rVV10": 1.75, "rev-vdW-DF2": 1.76, "r²SCAN+rVV10 with spin–orbit coupling": 1.47}, "below_the_conduction_band_eV": {"HSE06": -0.34, "screened hybrid": -0.2, "r²SCAN+rVV10": -0.58, "rev-vdW-DF2": -0.66, "r²SCAN+rVV10 with spin–orbit coupling": -0.62}, "notes_on_the_results": {"caution": ["In HSE06 and the screened hybrid the perfect sheet's own level for trapped electrons is deeper than this one or within 0.2 eV of it, so in this step the defect holds them little better, if at all. At the charge -1, r²SCAN+rVV10 has another shape or spin than HSE06, and rev-vdW-DF2 starts from that."]}}], "agreement_of_the_methods": "HSE06, r²SCAN+rVV10 and rev-vdW-DF2 agree on the sign of the formation energy from the elements, and span 0.42 eV, or 40% of the largest. HSE06, screened hybrid, r²SCAN+rVV10 and rev-vdW-DF2 agree on its charge at mid-gap, though a level lies close to there. From the vacuum, the 4 functionals' (+1/0) levels span 0.06 eV, or 4% of HSE06's gap. From the vacuum, the 4 functionals' (0/-1) levels span 0.40 eV, or 26% of HSE06's gap. From the vacuum, the 4 functionals' (-1/-2) levels span 0.04 eV, or 3% of HSE06's gap.", "states": [{"charge": 1, "method": "HSE06", "net_spin_μB": 0, "structure": "One F lies 0.72 Å inwards from a site of Te, with 3 W at 2.24 Å.", "Bader_charges_e": ["F -0.77"], "one_electron_levels_in_the_gap_eV": {"HSE06": [], "r²SCAN+rVV10 with spin–orbit coupling": []}, "charge_correction_eV": 0.66, "nearest_atoms": ["F 0.00 0.00 1.01", "W 0.00 -1.93 -0.13", "W -1.67 0.97 -0.13", "W 1.68 0.97 -0.13", "Te 0.00 0.00 -2.03", "Te 1.70 -2.97 1.73", "Te -1.70 -2.97 1.73", "Te -1.72 2.96 1.73", "Te 3.43 0.01 1.73", "Te 1.72 2.96 1.73", "Te -3.42 0.01 1.73", "W 3.47 -2.00 -0.06", "W -3.47 -2.00 -0.06", "W 0.00 4.01 -0.06"]}, {"charge": 0, "method": "HSE06", "net_spin_μB": 1, "structure": "One F lies 0.59 Å inwards and 0.42 Å sideways from a site of Te, with 2 W at 2.15 Å. From it, that site's other neighbours are 1 W at 2.97 Å.", "largest_moments_μB": ["W 0.90"], "Bader_charges_e": ["F -0.78"], "one_electron_levels_in_the_gap_eV": {"HSE06": ["0.09: up, filled, 64% on W, 30% on Te, 7% on F"], "r²SCAN+rVV10 with spin–orbit coupling": ["0.03: filled"]}, "nearest_atoms": ["F 0.00 0.00 1.16", "W 1.37 1.13 -0.05", "W -0.30 -1.75 -0.06", "W -2.27 1.31 -0.23", "Te -0.42 0.24 -1.89", "Te 1.39 -2.80 1.78", "Te 3.12 0.19 1.78", "Te 1.34 3.15 1.76", "Te -2.06 -2.74 1.75", "Te -2.12 3.18 1.72", "Te -3.81 0.24 1.72", "W 3.13 -1.81 -0.04"], "next_states_found": [{"higher_by_eV": {"HSE06": 0.33}, "net_spin_μB": 1, "structure": "One F lies 0.56 Å inwards and 0.20 Å sideways from a site of Te, with 3 W at 2.21 (×2) and 2.35 Å."}]}, {"charge": -1, "method": "HSE06", "net_spin_μB": 0, "structure": "One F lies 0.13 Å inwards and 0.44 Å sideways from a site of Te, with 2 W at 2.21 Å. From it, that site's other neighbours are 1 W at 2.93 Å. Of the host's atoms, these have drawn together: W–W from 3.52 to 2.81 Å and W–W from 3.52 to 3.00 Å (×2).", "Bader_charges_e": ["F -0.77"], "one_electron_levels_in_the_gap_eV": {"HSE06": ["0.29: filled, 67% on W, 28% on Te, 5% on F", "1.41: empty, 69% on W, 30% on Te"], "r²SCAN+rVV10 with spin–orbit coupling": ["0.14 (×2): filled"]}, "charge_correction_eV": 0.67, "nearest_atoms": ["F 0.00 0.00 1.59", "W 1.01 1.04 -0.07", "W -0.40 -1.39 -0.07", "W -1.98 1.15 -0.25", "Te 1.29 -2.75 1.70", "Te 3.03 0.26 1.70", "Te -2.10 3.12 1.67", "Te -3.76 0.26 1.67", "Te 1.31 3.14 1.70", "Te -2.07 -2.71 1.70", "Te -0.40 0.23 -2.23", "W 3.15 -1.82 -0.03"], "next_states_found": [{"higher_by_eV": {"HSE06": 0.04}, "net_spin_μB": 0, "structure": "One F lies 0.24 Å inwards from a site of Te, with 3 W at 2.29 and 2.31 (×2) Å. Of the host's atoms, these have drawn together: W–W from 3.52 to 2.86 Å (×3)."}, {"higher_by_eV": {"HSE06": 0.17}, "net_spin_μB": 0, "structure": "One F lies 0.59 Å inwards and 0.49 Å sideways from a site of Te, with 2 W at 2.13 and 2.16 Å. From it, that site's other neighbours are 1 W at 3.15 Å. Its moments are opposed (a broken-symmetry state), so this isn't a true gap between multiplets."}]}, {"charge": -2, "method": "HSE06", "net_spin_μB": 1, "structure": "One F lies 0.10 Å inwards and 0.52 Å sideways from a site of Te, with 2 W at 2.15 Å. From it, that site's other neighbours are 1 W at 3.15 Å. Of the host's atoms, these have drawn together: W–W from 3.52 to 2.65 Å, W–W from 3.52 to 3.10 Å and W–W from 3.52 to 3.11 Å.", "largest_moments_μB": ["W 0.67", "W 0.11", "W 0.11", "W -0.08", "W -0.08", "W 0.08", "W 0.07"], "Bader_charges_e": ["F -0.76"], "one_electron_levels_in_the_gap_eV": {"HSE06": ["0.16: up, filled, 70% on W, 28% on Te", "0.27: up, filled, 65% on W, 34% on Te", "0.70: up, filled, 67% on W, 31% on Te", "0.29: down, filled, 64% on W, 35% on Te", "0.41: down, filled, 68% on W, 29% on Te", "1.46: down, empty, 69% on W, 30% on Te"], "r²SCAN+rVV10 with spin–orbit coupling": ["0.09: filled", "0.17: filled", "0.48: filled", "0.83: empty"]}, "charge_correction_eV": 2.67, "nearest_atoms": ["F 0.00 0.00 1.62", "W -0.40 -1.30 -0.05", "W 0.92 1.00 -0.05", "W -2.16 1.25 -0.29", "Te 3.00 0.32 1.70", "Te 1.22 -2.76 1.70", "Te 1.25 3.17 1.67", "Te -2.12 -2.67 1.67", "Te -3.84 0.30 1.65", "Te -2.18 3.18 1.65", "Te -0.52 0.30 -2.23", "W 3.07 -1.77 -0.02"], "next_states_found": [{"higher_by_eV": {"HSE06": 0.5}, "net_spin_μB": 1, "structure": "One F lies 0.59 Å inwards and 0.47 Å sideways from a site of Te, with 2 W at 2.12 and 2.17 Å. From it, that site's other neighbours are 1 W at 3.19 Å. Of the host's atoms, these have drawn together: W–W from 3.52 to 2.86 Å."}]}], "lowest_neutral_shapes_of_the_search": [{"method": "r²SCAN+rVV10, roughly, in the small cell", "above_the_lowest_eV": 0.0, "net_spin_μB": 1, "structure": "One F lies 0.59 Å inwards and 0.43 Å sideways from a site of Te, with 2 W at 2.16 Å. From it, that site's other neighbours are 1 W at 2.99 Å."}, {"method": "r²SCAN+rVV10, roughly, in the small cell", "above_the_lowest_eV": 0.25, "net_spin_μB": 1, "structure": "One F lies 0.43 Å inwards from a site of Te, with 3 W at 2.28 Å. Of the host's atoms, these have drawn together: W–W from 3.54 to 3.09 Å, W–W from 3.54 to 3.11 Å and W–W from 3.54 to 3.12 Å."}, {"method": "r²SCAN+rVV10, roughly, in the small cell", "above_the_lowest_eV": 1.68, "net_spin_μB": 1, "structure": "One W lies 0.68 Å along the normal and 1.28 Å sideways from a site of W, with 1 F at 1.92 Å, 3 W at 2.54, 3.10 and 3.18 Å and 5 Te at 2.74, 2.85, 2.93, 3.00 and 3.11 Å. From it, that site's other neighbours are 1 Te at 4.42 Å. One F lies 0.70 Å outwards and 0.56 Å sideways from a site of Te, with 1 W at 1.92 Å. From it, that site's other neighbours are 2 W at 3.45 and 3.51 Å. Those two sites are 2.72 Å apart."}, {"method": "r²SCAN+rVV10, roughly, in the small cell", "above_the_lowest_eV": 1.73, "net_spin_μB": 1, "structure": "One W lies 0.49 Å along the normal and 1.24 Å sideways from a site of W, with 1 F at 2.06 Å, 3 W at 2.52, 2.88 and 3.18 Å and 5 Te at 2.65, 2.82, 2.86, 3.06 and 3.18 Å. From it, that site's other neighbours are 1 Te at 4.24 Å. One F lies 0.10 Å outwards and 0.48 Å sideways from a site of Te, with 2 W at 2.06 and 2.22 Å. From it, that site's other neighbours are 1 W at 3.31 Å. Those two sites are 2.72 Å apart."}], "run_times": ["r²SCAN+rVV10 single point in our DFT code (36 atoms): 15 s on 4 vCPUs (AMD EPYC).", "r²SCAN+rVV10 rough relaxations of the search, up to eight in turn, in our DFT code, 18 runs (36 atoms): 38 to 1,647 s each on 4 vCPUs (AMD EPYC, Intel Xeon).", "relaxations with a learned potential, and not DFT (36 atoms): 9 s on one shared H100.", "relaxations with the learned potential PET-MAD, and not DFT (36 atoms): 120 s on 16 vCPUs (AMD EPYC).", "r²SCAN+rVV10 single point in our DFT code, 6 runs (108 atoms): 49 to 198 s each on 16 vCPUs (AMD EPYC, Intel Xeon).", "r²SCAN+rVV10 relaxation in our DFT code, 12 runs (108 atoms): 67 to 843 s each on 16 vCPUs (AMD EPYC, Intel Xeon).", "HSE06 single point in our DFT code (108 atoms): 20 s on one H200.", "HSE06 relaxation in our DFT code, 10 runs (108 atoms): 16 to 58 s each on one H200.", "HSE06 relaxation in our DFT code, 5 runs (108 atoms): 26 to 75 s each on one H100.", "HSE06 search for a lower electronic state in our DFT code, 3 runs (108 atoms): 69 to 99 s each on one H200.", "r²SCAN+rVV10 search for a lower electronic state in our DFT code, 4 runs (108 atoms): 279 to 1,147 s each on 16 vCPUs (AMD EPYC, Intel Xeon).", "screened hybrid single point in our DFT code (108 atoms): 39 s on one H200.", "screened hybrid single point with a search for a lower electronic state in our DFT code, 3 runs (108 atoms): 61 to 166 s each on one H200.", "rev-vdW-DF2 single point in our DFT code (108 atoms): 44 s on 16 vCPUs (AMD EPYC).", "rev-vdW-DF2 relaxation with a search for a lower electronic state in our DFT code, 4 runs (108 atoms): 83 to 318 s each on 16 vCPUs (AMD EPYC).", "r²SCAN+rVV10 spin–orbit single point in our DFT code (108 atoms): 17 s on one H200.", "r²SCAN+rVV10 spin–orbit single point with a search for a lower electronic state in our DFT code, 2 runs (108 atoms): 27 to 31 s each on one H200.", "r²SCAN+rVV10 spin–orbit single point with a search for a lower electronic state in our DFT code, 2 runs (108 atoms): 63 to 79 s each on one H100.", "HSE06 search for a lower electronic state in our DFT code, 2 runs (108 atoms): 91 to 94 s each on one H100.", "r²SCAN+rVV10 search for a lower electronic state in our DFT code, in which at least one calculation stopped for want of memory (108 atoms): 316 s on 16 vCPUs (Intel Xeon).", "r²SCAN+rVV10 search for a lower electronic state in our DFT code (108 atoms): 28 s on one H100.", "screened hybrid single point with a search for a lower electronic state in our DFT code (108 atoms): 6,716 s on 32 vCPUs (Intel Xeon).", "r²SCAN+rVV10 spin–orbit single point with a search for a lower electronic state in our DFT code, in which at least one calculation stopped for want of memory (108 atoms): 1,521 s on 32 vCPUs (AMD EPYC)."]}